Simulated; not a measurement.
{"formula": "Ti4Fe3Ru", "space_group": "P4/mmm", "property": "relaxed structure and formation energy", "method": {"name": "r²SCAN", "program": "dft", "known_error": "On alloys and other crystals with few anions or none in our tests, it missed measured formation enthalpies by 0.05 eV per atom and volumes by 1.5% on average. Its competing phases and elements may have used any of our builds. Put on one zero, their energies agreed within 0.13 meV per atom in nine of ten, but about one magnetic run in fifty ended in another state."}, "notes": ["A learned potential took the relaxation's first steps, and DFT finished it. No distortion of lower symmetry was looked for, except any that an order of spins or orbitals brings, so the crystal may be unstable against one.", "The hull is built from a list of measured and predicted phases of these elements, in the same method. Most of those were relaxed by a learned potential and then loosely by DFT, which in a few left the potential's cell as it was.", "In our tests the cohesive energies of 22 transition metals missed by 0.4 eV per atom on average, and a compound carries its elements' errors in proportion.", "The states at the Fermi level are averaged over about 0.1 eV.", "A label such as Ti1 counts that element's sites, in the structure's order.", "The formation energy is relative to ω-Ti (lower in r²SCAN than its usual form), ferromagnetic bcc Fe and hcp Ru.", "Our list of phases has no other structure of this formula, so none was compared.", "r²SCAN puts the magnetic metals Cr, Fe and Co too low in energy beside many of their compounds, so one that has been made can seem unstable, most of all where that element is among its competing phases. In our tests, the formation energies of CoSb, Co₂P, Zr₂Co, HfCo₂, FeGe, FeSi and Cr₃Si lay about 0.1 to 0.2 eV per atom above measured ones, but those of Pt's alloys with Cr or Fe (CrPt₃, FePt, FePt₃ and Fe₃Pt) lay about as far below."], "structure": {"cell": {"a": 2.976, "c": 11.888}, "sites": [["Ti", "2g", 0, 0, 0.1229], ["Ti", "2g", 0, 0, 0.3691], ["Fe", "1c", 0.5, 0.5, 0], ["Fe", "2h", 0.5, 0.5, 0.2461], ["Ru", "1d", 0.5, 0.5, 0.5]], "relaxed_in": "r²SCAN", "before_relaxation": {"source": "a calculated one from the Alexandria database", "space_group": "P4/mmm", "cell": {"a": 2.991, "c": 11.936}, "sites": [["Ti", "2g", 0, 0, 0.1226], ["Ti", "2g", 0, 0, 0.3684], ["Fe", "1c", 0.5, 0.5, 0], ["Fe", "2h", 0.5, 0.5, 0.246], ["Ru", "1d", 0.5, 0.5, 0.5]]}}, "values": {"formation_energy_eV_per_atom": -0.366, "energy_above_hull_meV_per_atom": 15, "cohesive_energy_eV_per_atom": 5.25, "band_gap_eV": 0.0, "states_at_fermi_level_per_eV_per_atom": 0.2, "unenhanced_sommerfeld_coefficient_mJ_per_K2_per_mol_of_atoms": 0.48, "density_g_per_cm3": 7.26, "volume_Å3_per_atom": 13.16, "magnetic_order": "none", "list_of_orders": [{"order": "parallel spins on Fe2 (0.9 μB on Fe)", "energy_meV_per_magnetic_atom": 0}, {"order": "parallel spins on Fe2 (0.9 μB on only half of the Fe)", "energy_meV_per_magnetic_atom": 7.1}, {"order": "parallel spins on Fe2 (0.8 μB on only half of the Fe)", "energy_meV_per_magnetic_atom": 8.0}], "dimensions_of_bonding": 3, "is_polar": false, "nearest_neighbours_Å": {"Ti–Fe": 2.56, "Ti–Ru": 2.62}, "neighbours": {"Ti1": "8 Fe at 2.56 Å and 6 Ti (1 at 2.92, 1 at 2.93 and 4 at 2.98 Å)", "Ti2": "4 Fe at 2.56 Å, 4 Ru at 2.62 Å and 6 Ti (1 at 2.93, 4 at 2.98 and 1 at 3.11 Å)", "Fe1": "8 Ti at 2.56 Å and 6 Fe (2 at 2.93 and 4 at 2.98 Å)", "Fe2": "8 Ti at 2.56 Å, 5 Fe (1 at 2.93 and 4 at 2.98 Å) and 1 Ru at 3.02 Å", "Ru": "8 Ti at 2.62 Å, 4 Ru at 2.98 Å and 2 Fe at 3.02 Å"}, "lowest_mixture_of_other_formulas": [{"formula": "TiFe", "space_group": "Pm-3m", "share_of_atoms": 0.75, "formation_energy_eV_per_atom": -0.228, "structure_is_from": "the Materials Project"}, {"formula": "TiRu", "space_group": "Pm-3m", "share_of_atoms": 0.25, "formation_energy_eV_per_atom": -0.839, "structure_is_from": "the Materials Project"}], "energy_above_that_mixture_meV_per_atom": 15}, "notes_on_the_results": {"notes": ["The relaxed crystal is itself among the listed phases, one from Alexandria.", "This is the lowest state found from 19 collinear starts. The list's distances and energies, per magnetic atom, are from rougher runs with fewer k-points, on the structure relaxed from parallel spins. With the two compared states relaxed and with the full k-points, this state lies 2.2 meV per magnetic atom below the state whose large Fe spins are parallel. The atoms that count as magnetic here are 1/3 of the Fe.", "Its electrons could fill whole bands, but these overlap the next by at least 1.01 eV."]}, "run_times": {"relaxation_and_ground_state": ["The learned potential PET-OMat, first guess at the structure, which DFT may not use (8 atoms): 7 s on 4 vCPUs (Intel Xeon).", "r²SCAN single point, 2 runs (8 atoms, spin-polarised): 40 s (256 k-points, light settings) and 2.1 min (98 k-points) on 4 vCPUs (Intel Xeon).", "r²SCAN relaxation, 4 runs (8 atoms, spin-polarised): from 15 s (392 k-points, 6 steps) to 62 s (288 k-points, 13 steps) on 16 vCPUs, summing to 2.3 min.", "r²SCAN relaxation (8 atoms, 392 k-points, 5 steps): 26 s on 4 vCPUs (Intel Xeon).", "r²SCAN single point, 19 runs: from 14 s (8 atoms, 288 k-points, light settings) to 3.8 min (16 atoms, 144 k-points, spin-polarised, light settings) on 4 vCPUs (Intel Xeon), summing to 18 min.", "r²SCAN single point, 4 runs (16 atoms, 144 k-points, spin-polarised, light settings): 11 to 33 s each on 16 vCPUs, summing to 95 s.", "r²SCAN single point with band energies (8 atoms, 400 k-points, bands at 207 k-points): 45 s on 4 vCPUs (Intel Xeon).", "Together these used 2.5 vCPU-hours."]}}